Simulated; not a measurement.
{"formula": "Hg2TcCl8", "space_group": "C2/m", "property": "magnetic ground state among collinear orders", "method": {"name": "r²SCAN+rVV10", "program": "dft", "known_error": "On insulators without a U in our tests, it told rightly whether a magnet has a net moment or is an antiferromagnet in 124 of 135, missed measured ordered moments by 0.4 μB on average, and gave an order to 9 of 22 that really have none. Its competing phases and elements may have used any of our builds. Put on one zero, their energies agreed within 0.13 meV per atom in nine of ten, but about one magnetic run in fifty ended in another state."}, "notes": ["The moments are spins alone, and a site's is that within a sphere whose radius is about 0.4 of its atom's shortest bond. That holds only a third to three quarters of a 4d or 5d ion's spin.", "A label such as Cl3 counts that element's sites, in the structure's order.", "The values with spin–orbit coupling rest on a further run, with no atom moved and the spins started along c. All the others leave it out.", "Without a U, the gap in r²SCAN+rVV10 of a compound with moments on an open d shell can be several times too narrow."], "caution": "Some of these results are doubtful; see the notes after them.", "values": {"magnetic_order": "antiferromagnetic", "kind_of_order_is_decided_in_this_method": true, "net_moment_μB_per_formula_unit": 0.0, "site_moments_μB": {"Tc": [2.01, -2.01], "Cl3": [0.04, -0.04]}, "with_spin_orbit": {"sizes_of_spin_moments_μB": {"Tc": 2.01}}, "without_it_on_the_same_k_points": {"sizes_of_spin_moments_μB": {"Tc": 2.01}}, "list_of_orders": [{"order": "the ground state's order (spins opposed in all of the Tc–Tc pairs at 6.36 Å and all at 7.00 Å)", "energy_meV_per_magnetic_atom": -15.3}, {"order": "spins opposed in all of the Tc–Tc pairs at 6.36 Å and half at 7.00 Å", "energy_meV_per_magnetic_atom": -14.6}, {"order": "spins opposed in all of the Tc–Tc pairs at 6.36 Å and none at 7.00 Å", "energy_meV_per_magnetic_atom": -13.3}, {"order": "spins opposed in none of the Tc–Tc pairs at 6.36 Å and all at 7.00 Å", "energy_meV_per_magnetic_atom": -2.2}, {"order": "parallel spins", "energy_meV_per_magnetic_atom": 0}]}, "structure": {"cell": {"a": 11.59, "b": 7.85, "c": 6.358, "beta": 90.3}, "sites": [["Hg", "4g", 0, 0.2788, 0], ["Tc", "2c", 0, 0, 0.5], ["Cl", "4i", 0.1194, 0, 0.8039], ["Cl", "4i", 0.3616, 0, 0.152], ["Cl", "8j", 0.118, 0.2126, 0.3522]], "relaxed_in": "r²SCAN+rVV10", "starting_structure": "a calculated one from the Alexandria database"}, "ground_state": {"method": "r²SCAN+rVV10", "program": "dft", "energy_above_hull_meV_per_atom": 29}, "notes_on_the_results": {"notes": ["By their coarse meshes of k-points, the list's energies can be several meV off.", "Spins are opposed in all of the Tc–Tc pairs at 6.36 Å and in all at 7.00 Å. With its spins parallel, the net moment is 3.00 μB per formula unit, which counts the spin outside the spheres too.", "This is the lowest state found from 11 collinear starts. The list's distances and energies, per Tc, are from rougher runs with fewer k-points, on the structure relaxed from parallel spins. With the two compared states relaxed and with the full k-points, this state lies 15.8 meV per Tc below parallel spins. The list leaves out further states, from −1.6 up."]}}